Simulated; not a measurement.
{"material": "amorphous Ta₀.₉Sm₀.₁O₂.₄ on GaN", "family": "amorphous insulators on GaN and silicon carbide", "design": {"channel": "GaN", "host": "Ta", "guest": "Sm", "share": 0.1, "nitrogen": 0}, "what": "band alignment of amorphous Ta₀.₉Sm₀.₁O₂.₄ on GaN(0001)", "method": "The line-up is the mean of 10 stacks in r²SCAN, and the insulator's edges are the median of 6 vibrating cells in dielectric-dependent PBE0. All were quenched with the learned potential PET-MAD. The channel's edges are HSE06's, with spin–orbit coupling. The code is our DFT code, but for the channel's lattice and spin–orbit shift and the permittivity, which are VASP's. The interfaces are abrupt, with no interlayer. A stack has a gap if r²SCAN gives it over 0.3 eV at its one k-point. The others are averaged in, and the barriers are unsound if they are the majority. The optical permittivity is from r²SCAN in VASP.", "check_against_measurements": {"summary": "Barriers for holes were compared with 18 photoemission values from three groups, mostly of simple oxides on GaN. A change of insulator within one group's values was 0.63 eV off, against 1.03 eV for predicting no change, but among the metal oxides alone it was hardly better than predicting no change. Barriers for electrons failed the same check (1.6 eV off, no better than no change), and oxynitrides, the interface's own dipole and the other properties are unchecked.", "properties": {"barrier for holes": {"bar": "missed, with an error in a change of 0.63 eV, where 0.5 was allowed and predicting no change gives 1.03", "least_change_taken_as_resolved": "0.65 eV"}}, "failed": {"barrier for electrons": "an error in a change of 1.63 eV, against a bar of 0.50 and 1.60 for predicting no change"}}, "known_limit": "Against 12 measured cases on GaN and SiC, ten of this method's conduction edges were within about 0.8 eV, as often high as low. MgO's was about 3 eV too low, and that of an oxide of Al and Ti 1.5 eV too high. So a change in the barrier for electrons between insulators was no better than predicting none. Where our DFT code holds a lanthanide's 4f shell in the core, it uses pslibrary's PAW files with an added f projector. That projector was set by agreement with VASP, so a repeat in VASP isn't wholly independent.", "caveats": ["The learned potential treated Sm as Y. DFT has Sm with its 4f shell in the core, so the edges leave out any 4f levels.", "By our own rule, a cell is partly crystallised if its cations' strongest Bragg peak is over half a perfect crystal's. Glassy ones have 0.15 to 0.4 of it, and some lie between.", "The hybrid's gaps of these glasses can miss those of real films by about 2 eV either way. Silica's is 9.9 eV against a measured 8.9 (Afanas'ev and Stesmans, 2000), and MgO's barriers on GaN are 2.3 eV for holes and 0.1 for electrons, against a measured 1.2 and 2.8 (Supardan and colleagues, 2019)."], "against_photoemission": "This very pair wasn't compared. In the check's Ta₂O₅ on GaN, the insulator's conduction edge over the channel's valence edge is 0.78 eV above one group's measured value, and the barrier for holes is 0.44 eV above one group's measured value. This design may miss by another amount.", "percent_of_stacks_with_a_gap": 100.0, "channel_gap_ev": 3.154, "values": {"electron_barrier_ev": 1.222, "hole_barrier_ev": 1.295, "insulator_gap_ev": 5.672, "density_g_cm3": 6.884, "optical_permittivity": 3.879}, "standard_errors_of_sampling": {"electron_barrier_ev": 0.072, "hole_barrier_ev": 0.074, "insulator_gap_ev": 0.068, "density_g_cm3": 0.061, "optical_permittivity": 0.029}, "partly_crystallised_but_counted_with_the_rest": {"stacks": "0 of 10", "cells_of_the_glass": "0 of 6"}, "definitions": "The barrier for holes is the channel's valence edge less the insulator's, and that for electrons is the insulator's conduction edge less the channel's. By our own rule, the glass's valence edge passes over one filled level for every 20 anions, which in oxides usually puts it 0.2 to 0.7 eV under the highest, and with nitrogen can put it further. Its conduction edge passes over up to as many empty levels that are spread over fewer than ten atoms.", "run_times": ["r²SCAN and HSE06 on the channel's crystal in our DFT code (4 atoms): 11 s on 16 vCPUs (Intel Xeon).", "melt, quench and vibrations of the glass with PET-MAD, 6 runs (102 atoms): 1,715 to 2,418 s each on 4 vCPUs (AMD EPYC).", "r²SCAN relaxation of the glass in our DFT code, 6 runs (102 atoms): 250 to 516 s each on 16 vCPUs (AMD EPYC, Intel Xeon).", "levels of the glass in our DFT code, once with HSE06 and twice with dielectric-dependent PBE0, 6 runs (102 atoms): 305 to 469 s each on 16 vCPUs (AMD EPYC, Intel Xeon).", "melt and quench of the insulator on the channel with PET-MAD, 10 runs (279 atoms): 1,454 to 2,737 s each on 16 vCPUs (AMD EPYC).", "r²SCAN relaxation of the stack in our DFT code, 10 runs (369 atoms): 457 to 1,137 s each on 16 vCPUs (Intel Xeon)."]}